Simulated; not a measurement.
{"fragment": "Al(acac)(CH3)2", "formula": "AlC7H13O2", "abbreviations": {"acac": "acetylacetonate, C5H7O2"}, "face": "Rh(111)", "about": "Part of a network of reactions for the thermal atomic layer deposition of Rh on itself. The slab was cut from the crystal at rev-vdW-DF2's lattice (a = 3.811 Å), and is 6.6 Å thick, with its lowest 50% of atoms held. In rev-vdW-DF2's tests of this slab with Cl, CO and an adatom, a finer k-mesh than the energies' moved an energy of adsorption by up to 0.01 eV (0.6%), a wider cell (where the site was the same) by 0.04 eV (2.1%), and more held layers by 0.06 eV (3.0%), where the percentages are of those energies' mean size. The clean slab has no moment in rev-vdW-DF2, but r²SCAN+rVV10 has a magnetic state that is 3 meV an atom lower, which isn't used.", "method": "Plane-wave PAW DFT. rev-vdW-DF2 made the structures and vibrations, from starts that learned potentials proposed, and r²SCAN+rVV10, optB88-vdW and RPBE are single points on those structures. optB88-vdW is close kin to rev-vdW-DF2, so their agreement shows little, and RPBE has no dispersion, so it binds large fragments too weakly. A star marks what is adsorbed. Each fragment is alone in its cell on a clean face, where a film that grows is crowded and rough. Energies are electronic, with no zero-point energy unless they say so. The slab is Rh100, with its lowest 50 atoms held, in a cell of 1.57 nm² by 25 Å, with a dipole correction. Its k-mesh is 2×2 shifted for structures and 3×3 for energies, which are extrapolated from a Gaussian smearing of 0.2 eV. Each energy had a search for lower electronic states. rev-vdW-DF2's also tested for a magnet, and the other methods have spin only where it found one. Free molecules and solids were relaxed in rev-vdW-DF2 too, in cells and meshes of their own, and each method has one cutoff for them and the slab. Atoms count as bonded within 1.22 times the sum of their covalent radii plus 0.1 Å, and hollows of different stacking aren't told apart. Wavenumbers are with the slab held still, so by the reduced mass the stretch of a bond to one of its atoms is too low, by up to about half where that atom is much the lighter.", "search": "The learned potential PET-MAD relaxed 112 starts, which were made by docking it at random sites. It then tried 96 changes to the lowest. Another learned potential relaxed 144 more starts. DFT relaxed 5 of the proposed structures.", "known_errors": ["Against 9 binding energies of H, O and small molecules on Ru, Rh and Ir, derived from measurements, the mean absolute error was 0.33 eV (29% of the mean size) in rev-vdW-DF2, 0.49 (43%) in r²SCAN+rVV10, 0.33 (29%) in optB88-vdW and 0.29 (25%) in RPBE. In rev-vdW-DF2, all of them were too strong. RPBE's error is mostly that of NH₃ and two alkanes, which it binds too weakly or not at all. In rev-vdW-DF2, 7 differences between them of over 0.2 eV (0.61 on average) were 25% off, and 100% had the right sign. So rev-vdW-DF2 missed our pass mark (0.2 eV and 25%, with differences under 50% off and 85% right in sign). Trends between faces are barely tested. No measured case had a halogen, a precursor or a large ligand, or was on Mo or a compound.", "In all 26 whole reactions that were checked against tabulated enthalpies (of metal halides, carbonyls and RuO₄), all four methods put the way from the gaseous precursor to the film too far uphill, by a mean 1.6 to 1.9 eV a molecule (47% to 57% of the mean size). Their spread doesn't show this error, and how it's shared among the steps is unknown.", "A random 75 early fragments were searched again, about three times as hard and from another seed. In rev-vdW-DF2 that found a state over 0.1 eV lower (3% of a mean formation energy) in 6 of them, by at most 0.8 eV. The larger ones among them had had about 50 to 65 starts on PET-MAD, where later ones have 112."], "first_starts_that_became_something_else_on_PET-MAD": {"Al(acac)(CH3)* + CH3*": 60}, "adsorption_energy_eV": {"reaction": "Al(acac)(CH3)2(g) → Al(acac)(CH3)2*", "rev-vdW-DF2": -2.18, "r²SCAN+rVV10": -2.8, "optB88-vdW": -2.07, "RPBE": 0.54, "range": "3.34 eV, 176% of their mean size (0.73 eV without RPBE)", "signs": "differ, but only by RPBE's"}, "formation_energy_eV": {"reaction": "Al(solid) + 7 CH4(g) + 2 H2O(g) → Al(acac)(CH3)2* + 9.5 H2(g)", "rev-vdW-DF2": 2.49, "r²SCAN+rVV10": 2.58, "optB88-vdW": 2.24, "RPBE": 6.33, "range": "4.09 eV, 120% of their mean size (0.34 eV without RPBE)", "signs": "agree"}, "desorption": {"about": "Whole, by detailed balance with an ideal gas, assuming that every collision sticks with no barrier, on 15 sites a nm². It may react sooner. The adsorbate's atoms vibrate harmonically on a rigid slab, with imaginary modes and those under 50 cm⁻¹ raised to that, which understates the entropy of what is loosely bound.", "°C": [200, 300, 400], "rev-vdW-DF2_zero_point_change_on_adsorbing_eV": -0.05, "free_energy_of_adsorption_at_10_Pa_eV": {"rev-vdW-DF2": [-0.6, -0.26, 0.08], "r²SCAN+rVV10": [-1.21, -0.87, -0.53], "optB88-vdW": [-0.48, -0.14, 0.2]}, "log10_rate_constant_per_s": {"rev-vdW-DF2": [-2.6, 1.5, 4.4], "r²SCAN+rVV10": [-9.1, -3.9, -0.2], "optB88-vdW": [-1.3, 2.6, 5.2], "range": [7.8, 6.5, 5.4]}, "unbound_at_this_structure_or_too_weakly_bound_for_a_rate_in": ["RPBE"]}, "in_rev-vdW-DF2": {"bonded": "Al to 3 Rh; C to 2 Rh; H to 1 Rh; C to 1 Rh (×3); O to 1 Rh (×2)", "bonds_to_the_slab_Å": {"Al1–Rh(s)": [2.59, 2.6, 3.11], "C6–Rh(s)": [2.15, 2.29], "H7–Rh(s)": [1.82], "C14–Rh(s)": [2.14], "O15–Rh(s)": [2.17], "C16–Rh(s)": [2.18], "C18–Rh(s)": [2.21], "O23–Rh(s)": [2.31]}, "own_bonds_Å": {"Al1–C2": 1.96, "C6–H7": 1.18, "C10–C14": 1.51, "Al1–O15": 1.85, "C14–O15": 1.4, "C14–C16": 1.47, "C16–C18": 1.44, "C18–C19": 1.51, "Al1–O23": 1.86, "C18–O23": 1.38}, "bader_charge_e": 0.03, "bader_charges_e": {"Al1": 2.3, "C2": -0.69, "C6": -0.29, "C10": 0.03, "C14": 0.45, "O15": -1.2, "C16": -0.09, "C18": 0.5, "C19": 0.03, "O23": -1.24}, "work_function_eV": {"clean": 5.42, "with_it": 4.68}, "d_band_centre_of_the_bonded_atoms_when_clean_eV": -1.77, "largest_move_of_a_slab_atom_Å": 0.25, "wavenumbers_cm-1": "67 75 91 105 110 134 162 168 182 195 222 237 245 247 256 290 298 303 336 384 390 398 462 480 544 572 625 644 658 665 682 813 821 833 871 937 988 991 999 1056 1161 1178 1190 1233 1240 1318 1343 1349 1388 1391 1397 1404 1410 1418 1420 1478 2137 2866 2899 2903 2929 2934 2967 2984 2996 3018 3024 3028 3036", "poses_and_their_eV_above_it_on_the_structures_mesh": [["Al to 3 Rh; C to 2 Rh; H to 1 Rh; C to 1 Rh (×3); O to 1 Rh (×2)", 0.0], ["Al to 1 Rh; C to 1 Rh (×4); H to 1 Rh; O to 1 Rh (×2)", 0.26]], "structure_Å": "Al1 0.00 0.00 2.28; C2 0.56 0.80 3.98; H3 -0.03 0.37 4.80; H4 1.62 0.68 4.22; H5 0.33 1.88 3.95; C6 2.50 -0.90 1.90; H7 3.23 -1.82 1.81; H8 3.16 -0.17 2.39; H9 1.82 -1.32 2.66; C10 -3.90 0.70 3.06; H11 -3.49 0.62 4.08; H12 -3.99 1.77 2.80; H13 -4.91 0.26 3.05; C14 -2.98 -0.01 2.10; O15 -1.73 0.61 2.03; C16 -2.92 -1.48 2.19; H17 -3.83 -1.95 2.57; C18 -1.73 -2.30 2.25; C19 -1.81 -3.65 2.91; H20 -1.54 -3.53 3.98; H21 -1.07 -4.35 2.47; H22 -2.81 -4.09 2.84; O23 -0.45 -1.80 2.25; Rh(s) 0.18 -2.17 0.06; Rh(s) -1.15 0.26 -0.03; Rh(s) 1.59 0.14 0.25; Rh(s) 2.94 -2.17 0.04; Rh(s) -3.81 0.17 0.13; Rh(s) -2.49 -2.21 0.18"}, "doubts": ["Some of these results are doubtful; see the notes after them."], "notes_on_the_results": {"doubts": ["It is 0.26 eV higher in rev-vdW-DF2 in the lowest pose found with no bond past the usual limit.", "In DFT 2 of its 5 starts didn't stay whole, and the lowest of those became Al(acac)(CH3)* + CH3*, so this minimum may be a high and short-lived one, whose energy is no guide to how strongly the face binds it."]}, "run_times": ["a search for a fragment's poses with the learned potential PET-MAD (123 atoms): 1,326 s on 16 vCPUs (Intel Xeon).", "relaxations with a learned potential, and not DFT (123 atoms): 39 s on one shared H100.", "rev-vdW-DF2 relaxation of a slab, 6 runs (100 to 123 atoms): 59 to 2,062 s each on 16 vCPUs (AMD EPYC, Intel Xeon).", "rev-vdW-DF2 single point on a slab, with a search for lower electronic states, 3 runs (100 to 123 atoms): 37 to 1,341 s each on 16 vCPUs (AMD EPYC, Intel Xeon).", "r²SCAN+rVV10 single point on a slab, with a search for lower electronic states, 2 runs (100 to 123 atoms): 352 to 1,285 s each on 16 vCPUs (AMD EPYC, Intel Xeon).", "optB88-vdW single point on a slab, with a search for lower electronic states, 2 runs (100 to 123 atoms): 75 to 137 s each on 16 vCPUs (AMD EPYC).", "RPBE single point on a slab, with a search for lower electronic states, 2 runs (100 to 123 atoms): 57 to 123 s each on 16 vCPUs (AMD EPYC, Intel Xeon).", "rev-vdW-DF2 force constants of an adsorbate by finite differences in the DFT code, 4 runs (123 atoms): 1,181 to 2,407 s each on 16 vCPUs (AMD EPYC, Intel Xeon)."]}